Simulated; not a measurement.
{"formula": "NaBaAlF6", "space_group": "Pna2_1", "property": "relaxed structure and formation energy", "method": {"name": "r²SCAN", "program": "dft", "known_error": "On oxides and halides in our tests, it missed measured formation enthalpies by 0.07 eV per atom and volumes by 1% on average. Its competing phases and elements may have used any of our builds. Put on one zero, their energies agreed within 0.13 meV per atom in nine of ten, but about one magnetic run in fifty ended in another state."}, "notes": ["A learned potential took the relaxation's first steps, and DFT finished it. No distortion of lower symmetry was looked for, except any that an order of spins or orbitals brings, so the crystal may be unstable against one.", "The hull is built from a list of measured and predicted phases of these elements, in the same method. Most of those were relaxed by a learned potential and then loosely by DFT, which in a few left the potential's cell as it was.", "A label such as Na1 counts that element's sites, in the structure's order.", "The formation energy is relative to bcc Na, bcc Ba, fcc Al and F₂ molecules.", "Our list of phases has no other structure of this formula, so none was compared.", "The gap of a halide in r²SCAN is typically 25 to 35% too narrow, by our tests."], "values": {"formation_energy_eV_per_atom": -3.844, "energy_above_hull_meV_per_atom": 2, "cohesive_energy_eV_per_atom": 5.18, "band_gap_eV": 8.11, "gap_is_direct": true, "least_direct_gap_eV": 8.11, "density_g_per_cm3": 4.02, "volume_Å3_per_atom": 13.82, "magnetic_order": "none", "dimensions_of_bonding": 3, "is_polar": true, "nearest_neighbours_Å": {"Al–F": 1.79, "Na–F": 2.29, "Ba–F": 2.6}, "neighbours": {"Na1 and Na2": "8 F at 2.29 to 2.85 Å [1 more F at 3.11 Å]", "Ba1 and Ba2": "10 F at 2.60 to 3.07 Å", "Al1 and Al2": "6 F at 1.79 to 1.83 Å [AlF₆ octahedron, angles 86 to 96°]", "F1, F2, F3, F9 and F12": "1 Al at 1.81 to 1.82 Å, 1 Na at 2.29 to 2.45 Å and 2 Ba at 2.70 to 3.07 Å", "F4 and F10": "1 Al at 1.82 to 1.83 Å, 2 Ba at 2.60 to 2.63 Å and 1 Na at 2.75 to 2.85 Å", "F5, F6, F7 and F8": "1 Al at 1.79 to 1.82 Å, 2 Na at 2.31 to 2.55 Å and 1 Ba at 2.65 to 2.69 Å", "F11": "1 Al at 1.81 Å, 1 Na at 2.45 Å and 2 Ba at 2.68 and 3.01 Å"}, "shortest_distances_of_other_pairs_Å": {"Na–Al": 3.11, "Ba–Al": 3.52, "Na–Na": 3.6, "Na–Ba": 3.83}, "lowest_mixture_of_other_formulas": [{"formula": "Ba3Al2F12", "space_group": "Pnnm", "share_of_atoms": 0.63, "formation_energy_eV_per_atom": -4.107, "structure_is_from": "the Materials Project"}, {"formula": "Na3AlF6", "space_group": "P2_1/c", "share_of_atoms": 0.37, "formation_energy_eV_per_atom": -3.403, "structure_is_from": "the Materials Project"}], "energy_above_that_mixture_meV_per_atom": 2}, "measured": ["Measured at an unlisted temperature: a = 18.643 Å, b = 5.437 Å and c = 9.892 Å (Kubel et al., Zeitschrift für Kristallographie - New Crystal Structures 212, 89, 1997; COD 8104200). The relaxed volume is 0.8% smaller. In the measured cell, the relaxed fractional coordinates put every atom within 0.07 Å of its measured place.", "Measured: volume 13.93 Å³/atom (diffraction)."], "structure": {"cell": {"a": 18.581, "b": 5.417, "c": 9.885}, "sites": [["Na", "4a", 0.0669, 0.2352, 0], ["Na", "4a", 0.1855, 0.742, 0.1007], ["Ba", "4a", 0.1102, 0.7406, 0.7346], ["Ba", "4a", 0.139, 0.2342, 0.3664], ["Al", "4a", 0.0076, 0.7277, 0.1253], ["Al", "4a", 0.2429, 0.2537, 0.9747], ["F", "4a", 0.0309, 0.0129, 0.5341], ["F", "4a", 0.0371, 0.4498, 0.2111], ["F", "4a", 0.054, 0.2157, 0.7632], ["F", "4a", 0.0578, 0.4677, 0.5394], ["F", "4a", 0.0697, 0.6613, 0.9876], ["F", "4a", 0.0764, 0.9241, 0.1924], ["F", "4a", 0.1759, 0.0509, 0.9076], ["F", "4a", 0.1803, 0.3148, 0.1126], ["F", "4a", 0.1946, 0.7035, 0.3375], ["F", "4a", 0.1938, 0.9591, 0.5604], ["F", "4a", 0.2112, 0.5272, 0.888], ["F", "4a", 0.217, 0.4991, 0.5663]], "relaxed_in": "r²SCAN", "before_relaxation": {"source": "a measured one from the Crystallography Open Database", "space_group": "Pna2_1", "cell": {"a": 18.643, "b": 5.437, "c": 9.892}, "sites": [["Na", "4a", 0.0656, 0.2394, 0], ["Na", "4a", 0.1878, 0.741, 0.1048], ["Ba", "4a", 0.112, 0.7413, 0.7353], ["Ba", "4a", 0.1385, 0.2354, 0.366], ["Al", "4a", 0.009, 0.7304, 0.1246], ["Al", "4a", 0.2454, 0.251, 0.9721], ["F", "4a", 0.032, 0.009, 0.5383], ["F", "4a", 0.0376, 0.455, 0.2109], ["F", "4a", 0.0539, 0.214, 0.7655], ["F", "4a", 0.058, 0.468, 0.5434], ["F", "4a", 0.0699, 0.671, 0.9894], ["F", "4a", 0.0745, 0.923, 0.1933], ["F", "4a", 0.1787, 0.05, 0.9036], ["F", "4a", 0.183, 0.312, 0.1126], ["F", "4a", 0.193, 0.702, 0.3416], ["F", "4a", 0.1944, 0.953, 0.5588], ["F", "4a", 0.2107, 0.52, 0.8861], ["F", "4a", 0.2162, 0.505, 0.5654]]}}, "notes_on_the_results": {"notes": ["Through its 8 F, each Na shares faces with 2 Ba and 1 Al, edges with 2 Na, 2 Ba and 2 Al, and corners with 2 Ba and 1 Al. Through its 10 F, each Ba shares faces with 2 Na and 1 Al, edges with 2 Na, 2 Ba and 2 Al, and corners with 2 Na, 4 Ba and 3 Al. Through its 6 F, each Al shares faces with 1 Na and 1 Ba, edges with 2 Na and 2 Ba, and corners with 1 Na and 3 Ba.", "The relaxed crystal is itself among the listed phases, one from the Materials Project, and the Materials Project or the COD lists a sample in its space group.", "No moments survive from a start with parallel spins.", "The band gap is direct, at Γ."]}, "run_times": {"relaxation_and_ground_state": ["The learned potential PET-MAD, first guess at the structure, which DFT may not use (72 atoms): 17 s on 4 vCPUs (AMD EPYC).", "r²SCAN single point, 2 runs (72 atoms): 33 s (12 k-points, spin-polarised) and 39 s (48 k-points) on 16 vCPUs.", "r²SCAN relaxation (72 atoms, 12 k-points, 4 steps): 23 s on 16 vCPUs (AMD EPYC).", "r²SCAN single point with band energies, 2 runs (72 atoms, 12 k-points): 22 s (bands at 4 k-points) and 55 s (bands at 39 k-points) on 16 vCPUs (AMD EPYC).", "Together these used 47 vCPU-minutes."]}}